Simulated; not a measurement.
{"formula": "W2FeRh9", "space_group": "P4/mmm", "property": "Bader charges", "method": {"name": "r²SCAN, with Bader's analysis of the density", "program": "our DFT code", "known_error": "In our tests on over 100 crystals, our DFT code's and VASP's mean charges of an element differed by 0.01 e in the median, and by about 0.3 e at most, in perchlorates, where our DFT code's match a calculation with all the electrons."}, "notes": ["A Bader charge is not an oxidation state: in a salt it's usually smaller, and in an alloy it also counts how the atoms share the space.", "Our own script averages the atoms' charges, and gives any maximum of the density on a bond between two like atoms of a non-metal or metalloid to those atoms.", "Electrons between the atoms, as in an electride, count as an atom's unless the density has a maximum there.", "The values leave out spin–orbit coupling.", "The remaining notes are on the crystal's structure and ground state.", "r²SCAN puts the magnetic metals Cr, Fe and Co too low in energy beside many of their compounds, so one that has been made can seem unstable, most of all where that element is among its competing phases.", "r²SCAN can give a metal moments that are too large, or that the real one lacks, and can choose the wrong order."], "structure": {"cell": {"a": 3.82, "c": 11.448}, "sites": [["W", "2g", 0, 0, 0.3271], ["Fe", "1a", 0, 0, 0], ["Rh", "1c", 0.5, 0.5, 0], ["Rh", "2e", 0, 0.5, 0.5], ["Rh", "2h", 0.5, 0.5, 0.3347], ["Rh", "4i", 0, 0.5, 0.1692]], "relaxed_in": "r²SCAN", "starting_structure": "a calculated one from the Alexandria database"}, "values": {"mean_charges_e": {"W": 1.14, "Fe": 0.77, "Rh": -0.34}, "mean_basin_volumes_Å3": {"W": 12.9, "Fe": 10.4, "Rh": 14.5}}, "ground_state": {"method": "r²SCAN", "program": "our DFT code", "energy_above_hull_meV_per_atom": 7, "magnetic_order": "antiferromagnetic"}, "run_times": {"this_property": ["Our DFT code, r²SCAN single point with Bader charges (24 atoms, 400 k-points, spin-polarised): 64 s on 16 vCPUs (AMD EPYC)."]}}